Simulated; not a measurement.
{"formula": "Mg2NiCu3", "space_group": "R-3m", "property": "surface energy and work function", "of": {"face": "(1 0 -1 1)", "termination": "half a plane of Cu, with Mg at 0.51 Å beneath it as cut"}, "method": {"name": "r²SCAN on a slab", "program": "dft", "known_error": "In our r²SCAN tests, work functions were 0.2 eV too low on average and up to 0.7 (37 faces of 16 crystals), and five elements' mean surface energies within 21% of measurement; compounds' are untested."}, "notes": ["The slab has no spin, so any moment that Ni would take up at the face is left out.", "The surface stress is rough: in our test on one face of a metal, it went from 0.8 to 1.9 N/m with the mesh and the thickness.", "The cut leaves half of one plane on each side, and a face that ends in a whole plane can have very different values.", "The cut breaks 33.8 Mg–Cu (2.86 to 2.87 Å), 14.5 Mg–Mg (2.96 to 3.08 Å), 9.7 Cu–Cu (2.43 Å), 9.7 Mg–Ni (2.84 Å) and 4.8 Ni–Cu (2.46 Å) bonds per nm², for the two new faces together.", "The slab is bare and stoichiometric. A learned potential (PET-OMat) chose its cut and starting positions, from which r²SCAN relaxed it. A reconstruction may have been missed, and no other thickness was tried."], "values": {"surface_energy_J_per_m2": 1.53, "work_function_eV": 3.55, "tensile_surface_stress_averaged_over_directions_N_per_m": 1.5, "outer_atoms_move_out_from_slab_middle_A": {"Cu": -0.07}}, "structure": {"cell": {"a": 4.852, "c": 12.1}, "sites": [["Mg", "6c", 0, 0, 0.3728], ["Ni", "3a", 0, 0, 0], ["Cu", "9d", 0.5, 0, 0.5]], "relaxed_in": "r²SCAN", "starting_structure": "a calculated one from the Alexandria database", "slab": {"atoms": 48, "thickness_A": 15.9, "surface_cell": {"a": 4.85, "b": 8.54, "gamma": 90.0}}}, "ground_state": {"method": "r²SCAN", "program": "dft", "energy_above_hull_meV_per_atom": 0, "magnetic_order": "none"}, "notes_on_the_results": {"notes": ["Another cut of this face gives 1.53 J/m², as the mean of its two sides."]}, "run_times": {"this_property": ["The learned potential PET-OMat, first guess at the structure, which DFT may not use (6 atoms): 9 s on 4 vCPUs (AMD EPYC).", "The learned potential PET-OMat, screening and relaxations of candidate slabs, 4 runs (at most 112 atoms): from 41 s (1 face) to 3.5 min (12 faces) on 16 vCPUs, summing to 5.8 min.", "r²SCAN relaxation in a fixed cell, 8 runs (cell with vacuum): from 20 s (24 atoms, 64 k-points, 4 steps) to 4.6 min (48 atoms, 40 k-points, 4 steps) on 16 vCPUs, summing to 16 min.", "r²SCAN single point, 13 runs: from 20 s (24 atoms, 144 k-points, cell with vacuum) to 5.1 min (60 atoms, 64 k-points, cell with vacuum) on 16 vCPUs, summing to 21 min.", "r²SCAN single point, 3 runs (6 atoms): from 55 s (2,448 k-points) to 87 s (2,508 k-points) on 4 vCPUs (Intel Xeon), summing to 3.8 min.", "Together these used 12 vCPU-hours.", "These runs were for 8 cuts of its faces together."]}}